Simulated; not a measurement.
{"formula": "BaRhSn2Ge", "space_group": "I4mm", "property": "Bader charges", "method": {"name": "r²SCAN, with Bader's analysis of the density", "program": "our DFT code", "known_error": "In our tests on over 100 crystals, our DFT code's and VASP's mean charges of an element differed by 0.01 e in the median, and by about 0.3 e at most, in perchlorates, where our DFT code's match a calculation with all the electrons."}, "notes": ["A Bader charge is not an oxidation state: in a salt it's usually smaller, and in an alloy it also counts how the atoms share the space.", "Our own script averages the atoms' charges, and gives any maximum of the density on a bond between two like atoms of a non-metal or metalloid to those atoms.", "Electrons between the atoms, as in an electride, count as an atom's unless the density has a maximum there.", "The values leave out spin–orbit coupling."], "values": {"mean_charges_e": {"Ba": 1.23, "Rh": -0.97, "Sn": 0.09, "Ge": -0.45}, "mean_basin_volumes_Å3": {"Ba": 25.9, "Rh": 23.4, "Sn": 25.1, "Ge": 24.3}}, "structure": {"cell": {"a": 4.757, "c": 10.943}, "sites": [["Ba", "2a", 0, 0, 0], ["Rh", "2a", 0, 0, 0.3519], ["Sn", "4b", 0, 0.5, 0.2444], ["Ge", "2a", 0, 0, 0.5725]], "relaxed_in": "r²SCAN", "starting_structure": "a calculated one from the Open Quantum Materials Database"}, "ground_state": {"method": "r²SCAN", "program": "our DFT code", "energy_above_hull_meV_per_atom": 10, "magnetic_order": "none"}, "run_times": {"this_property": ["Our DFT code, r²SCAN single point with Bader charges (5 atoms, 864 k-points): 24 s on 4 vCPUs (AMD EPYC)."]}}